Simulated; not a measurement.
{"reaction": "[Y(H₂O)₈]³⁺ + C₂H₆O₇P₂²⁻ ⇌ [Y(C₂H₆O₇P₂)(H₂O)₆]⁺ + 2 H₂O", "what": "Binding of C₂H₆O₇P₂²⁻, to give Y(III) with 1 × 1-hydroxyethane-1,1-diphosphonate, at a net charge of +1", "ligand": {"name": "1-hydroxyethane-1,1-diphosphonate", "as_a_neutral_molecule": "C₂H₈O₇P₂", "SMILES_without_its_movable_protons,_and_with_its_donors_numbered": "[O-:1]P([O-:2])(=[O:3])C(C)([O-:7])P([O-:4])([O-:5])=[O:6]"}, "about": "An equilibrium in water at 25 °C and infinite dilution, of the sort that decides what wet etches, cleans and polishes dissolve and keep in solution. A complex here has one central atom, and is given in its lowest form found, with whatever number of bound waters that has. Ions and ligands are crossed to fill series, so many of these species would really precipitate, polymerise or react further, or form too slowly to be seen, and none of that is considered.", "series": ["Binding of C₂H₆O₇P₂²⁻, to give M(III) with 1 × 1-hydroxyethane-1,1-diphosphonate, at a net charge of +1", "Binding of L, with a charge of −2, to give Y(III) with 1 × L, at a net charge of +1", "Binding of C₂H₆O₇P₂²⁻, to give Y(III) with n × 1-hydroxyethane-1,1-diphosphonate, at a net charge of +3 − 2n"], "method": {"solvent": "There are two models of the water, both inside a continuum. The fuller one gives each solute 12 explicit outer waters, beyond any that are bound to its centre. The other has no outer waters. The continuum has no hydrogen bonds, and hydrates small or highly charged ions too weakly, so without outer waters a reaction that neutralises charge is often too favourable by many powers of ten.", "structures": "The learned potential OrbMol-v2, with a cheap continuum and corrections from DFT, searched the number of bound waters, the donors, the protons' places, the shape and the conformation. The lowest forms were then relaxed in B3LYP-D4 by PySCF, in C-PCM water with SMD's radii, with def2-SVP on H to F, def2-TZVP on heavier atoms (less the main groups' f functions), and diffuse functions on N, chalcogens and halogens. They were ranked by their free energy in ωB97M-V, the main method, less 8 kJ/mol for each bound water, which is our estimate of its gain from outer waters. The lowest was given outer waters, as were any close second and any likely form with one or two more bound waters, which may last only among outer ones. The lowest of those was then taken, by that method and the potential's vibrations, or by DFT's own where those were in doubt. It's used in every method. The model with no outer waters uses the form from which that cluster was begun, which needn't be its own lowest. Except under its clusters, a species is described below as it is with no outer waters.", "outer_waters": "The learned potential searched about 250 arrangements of the outer waters on that form, and B3LYP-D4 relaxed the whole of the likeliest cluster in which the solute keeps its protons and ligands. Its vibrations are from one-sided differences of DFT's forces, less the potential's estimate of their anharmonic error. A solute X has the chemical potential of X(H₂O)₁₂, less that of (H₂O)₁₂ at a twelfth of the liquid's concentration. One minimum so stands for the liquid's many arrangements. Bound waters may come off as it relaxes, which leaves more than 12 outer ones, and those further ones are subtracted at water's own chemical potential. The solute's conformation isn't searched again among the waters, so it may keep an inner hydrogen bond that they would really open. A free ligand, or an ion with only water's ligands, usually has the mean of two or three independent searches. Any CCSD(T) value with outer waters is ωB97M-V's, plus what CCSD(T) changes in the reaction without them, in which each proton is for this counted as H₃O⁺ less H₂O. There is none if a species has another form among the waters.", "free_energies": "All methods share the terms for nuclear motion: a rigid rotor with B3LYP-D4's unscaled harmonic vibrations, from differences of its forces, with Grimme's free-rotor entropy for modes under about 100 cm⁻¹. Small imaginary wavenumbers, which waters' nearly free turns often give, count as real. The terms include the spin's multiplicity and the symmetry number, which for a complex and its clusters is that of its donors on the nearest ideal polyhedron, halved if it's chiral and its ligand isn't. A linear complex has the whole molecule's, if that is larger. Other forms, conformers and orbital degeneracy aren't counted. Solutes are at 1 mol/L, and water is the pure liquid.", "open_forms": "Where one of the free ligand's lowest forms was closed by a hydrogen bond from an acidic OH, its open conformers were searched too, and the lowest was also given outer waters, unless it lay far higher.", "energies": "Final energies are single points by PySCF, in the def2-TZVPD basis with density fitting, in SMD's continuum of water at 25 °C, with SMD18's radii for Br and I and at least 2 Å for each metal. Elements past Kr have def2's scalar-relativistic core potentials, and there is no other relativity, no spin–orbit coupling and no counterpoise correction. The second continuum is C-PCM, with 1.2 times the van der Waals radii (1.32 Å for H, and at least 2.4 Å for metals) and no surface tensions. The values in a vacuum are on the same structures. There most ions with two or more negative charges don't bind their last electrons, which only the basis holds in.", "water": "With outer waters, a water molecule's chemical potential is the step from (H₂O)₁₂ to (H₂O)₁₃, by the means of about 16 searches of each. Without them, it's that of one molecule in the continuum, at 55.34 mol/L.", "properties": "Charges, spins and Wiberg's bond orders are of ωB97M-V's orbitals in SMD, in intrinsic atomic orbitals that are built on the free atoms' Hartree–Fock orbitals. The frontier levels are that calculation's too, where the lowest empty one is often a diffuse state, and the dipole is about the centre of mass.", "tests": "Of 464 species that were searched again with twice the starts, 13 came out over 14 kJ/mol lower with outer waters, which is 2.5 powers of ten in a constant, and 13 as much higher. The largest fall was 25 kJ/mol. Of 925 searches of outer waters on ions that had several, 1 ended over 25 kJ/mol above their middle one, or the lower of two. Such a stray is left out, but wouldn't be noticed in a complex with a ligand, which nearly always has only one. In 189 reactions with no outer waters, ωB97M-V/def2-QZVPPD was 2.9 kJ/mol from the main method on average (4.2% of their free energies' mean size). In 189 reactions with no outer waters, ωB97M-V by Psi4 was 0.9 kJ/mol from the main method on average (1.3% of their free energies' mean size).", "runs": "The runs below include those on rival forms, whose warnings needn't apply to the forms that are used."}, "results": [{"model": "with 12 outer waters", "equation": "[Y(H₂O)₈]³⁺ + C₂H₆O₇P₂²⁻ ⇌ [Y(C₂H₆O₇P₂)(H₂O)₆]⁺ + 2 H₂O", "known_error": "Against 553 binding constants that were measured, or follow from measured constants, ωB97M-V's values with 12 outer waters were 2.5 powers of ten off on average (50% of their mean size), with a mean error of +1.8. The other methods' average misses were: PBE0-D3(BJ) 3.3, r²SCAN-D4 2.9, CCSD(T) 2.5 (on 131). Between like-charged cases that differ only in the ion or the ligand, the 2741 changes were off by 67% of their measured mean size, and 92% of the 1754 of a power of ten or more had the right sign. Within one oxidation state, the 2708 changes were off by 67% of their measured mean size, and 92% of the 1736 of a power of ten or more had the right sign. The check of ωB97M-V, whose marks were 2 powers of ten, 50% and 85%, was missed. For the 172 with a ligand that we class, like this one, as binding by two donors, the mean error was +2.3, with a standard deviation of 1.8. For the 22 with this case's charges, the mean error was +1.6, with a standard deviation of 1.7. For the 5 with this ion, the mean error was +0.7, with a standard deviation of 1.1. For the 5 with this ligand, the mean error was +2.5, with a standard deviation of 1.8.", "scatter": "Independent searches of one solute's outer waters scatter by about 6 kJ/mol, which here is a standard deviation of about 1.4 in the value.", "log₁₀ K of binding": {"ωB97M-V": 8.2, "PBE0-D3(BJ)": 11.5, "r²SCAN-D4": 9.3}, "agreement": "The 3 methods agree in sign, and span 3.3, or 40% of ωB97M-V's value. They share the structures and the model of the water, whose errors aren't in that spread."}, {"model": "with no outer waters", "equation": "[Y(H₂O)₈]³⁺ + C₂H₆O₇P₂²⁻ ⇌ [Y(C₂H₆O₇P₂)(H₂O)₇]⁺ + H₂O", "known_error": "Against 553 binding constants that were measured, or follow from measured constants, ωB97M-V's values with no outer waters were 9.3 powers of ten off on average (185% of their mean size), with a mean error of +9.3. The other methods' average misses were: PBE0-D3(BJ) 10.0, r²SCAN-D4 10.1, LC-ωPBE-D3(BJ) 10.4, CCSD(T) 9.1 (on 188). Between like-charged cases that differ only in the ion or the ligand, the 2741 changes were off by 121% of their measured mean size, and 93% of the 1754 of a power of ten or more had the right sign. Within one oxidation state, the 2708 changes were off by 120% of their measured mean size, and 93% of the 1736 of a power of ten or more had the right sign. The check of ωB97M-V, whose marks were 2 powers of ten, 50% and 85%, was missed. For the 172 with a ligand that we class, like this one, as binding by two donors, the mean error was +9.8, with a standard deviation of 4.6. For the 22 with this case's charges, the mean error was +14.4, with a standard deviation of 6.3. For the 5 with this ion, the mean error was +8.9, with a standard deviation of 4.3. For the 5 with this ligand, the mean error was +17.5, with a standard deviation of 4.3.", "log₁₀ K of binding": {"ωB97M-V": 14.9, "PBE0-D3(BJ)": 15.3, "r²SCAN-D4": 15.2, "LC-ωPBE-D3(BJ)": 14.9}, "agreement": "The 4 methods agree in sign, and span 0.4, or 3% of ωB97M-V's value. They share the structures and the model of the water, whose errors aren't in that spread.", "in_another_continuum": {"ωB97M-V in C-PCM": 28.3}}], "free_energy's_parts_kJ_per_mol": {"ωB97M-V energy in a vacuum": -2341.2, "ωB97M-V SMD solvation": 2209.2, "B3LYP-D4 nuclear motion, with spin and symmetry": 46.9, "total with no outer waters": -85.2, "ωB97M-V change to the model with outer waters": 38.5, "total with 12 outer waters": -46.7}, "species": [{"species": "[Y(H₂O)₈]³⁺", "spin": "singlet", "coordination_number": 8, "shape": "square antiprismatic", "bonds_to_the_centre": [{"donor": "H₂O", "B3LYP-D4_lengths_Å": [2.389, 2.391, 2.397, 2.399, 2.399, 2.401, 2.405, 2.406], "ωB97M-V_bond_orders": [0.32, 0.32, 0.32, 0.32, 0.32, 0.32, 0.31, 0.31]}], "ωB97M-V_charges_e": {"Y": 1.52, "H₂O, on average": 0.18}, "most_positive_proton": {"on": "O", "ωB97M-V_charge_e": 0.436, "B3LYP-D4_bond_length_Å": 0.971}, "ωB97M-V_levels_eV": {"highest filled": -12.444, "lowest empty": 0.208}, "ωB97M-V_dipole_D": 4.04, "ωB97M-V_SMD_solvation_energy_kJ_per_mol": -1834.4, "B3LYP-D4_zero_point_energy_kJ_per_mol": 503.0, "symmetry_number": 8, "searched": {"relaxations by the learned potential": 264, "constitutions ranked by DFT": 12, "forms that DFT began to relax": 6}, "other_forms": [{"form": "[Y(H₂O)₉]³⁺", "spin": "singlet", "shape": "tricapped trigonal prismatic", "donors": {"H₂O": 9}, "free_energy_above_it_with_no_outer_waters_kJ_per_mol": {"ωB97M-V": 13.3, "PBE0-D3(BJ)": 19.5, "r²SCAN-D4": 11.7, "LC-ωPBE-D3(BJ)": 20.9}}], "forms_compared_with_outer_waters": {"about": "Each is from its own search, and as DFT left it. Their free energies are by ωB97M-V and the learned potential's vibrations, and are unsure by about 10 kJ/mol. ", "forms": [{"form": "[Y(H₂O)₈]³⁺", "spin": "singlet", "shape": "square antiprismatic", "donors": {"H₂O": 8}, "free_energy_kJ_per_mol": 0}, {"form": "[Y(H₂O)₉]³⁺", "spin": "singlet", "shape": "tricapped trigonal prismatic", "donors": {"H₂O": 9}, "free_energy_kJ_per_mol": 8}]}, "its_clusters_with_outer_waters": [{"hydrogen_bonds_given_to_the_outer_waters": 13, "hydrogen_bonds_taken_from_them": 3, "ωB97M-V_charge_on_them_e": 0.74, "B3LYP-D4_bonds_to_the_centre_Å": {"H₂O": [2.378, 2.38, 2.394, 2.396, 2.405, 2.412, 2.413, 2.464]}, "ωB97M-V_chemical_potential_less_that_with_no_outer_waters_kJ_per_mol": -17.4}, {"hydrogen_bonds_given_to_the_outer_waters": 15, "hydrogen_bonds_taken_from_them": 4, "ωB97M-V_charge_on_them_e": 0.79, "B3LYP-D4_bonds_to_the_centre_Å": {"H₂O": [2.383, 2.395, 2.408, 2.412, 2.413, 2.431, 2.438, 2.44]}, "ωB97M-V_chemical_potential_less_that_with_no_outer_waters_kJ_per_mol": -18.0}]}, {"species": "C₂H₆O₇P₂²⁻", "spin": "singlet", "the_ligands'_movable_protons_are_on": {"phosphoryl O": 2, "alcohol O": 1}, "most_positive_proton": {"on": "O", "ωB97M-V_charge_e": 0.421, "B3LYP-D4_bond_length_Å": 0.972}, "ωB97M-V_most_negative_donor's_charge_e": -1.14, "ωB97M-V_levels_eV": {"highest filled": -9.209, "lowest empty": 0.97}, "ωB97M-V_dipole_D": 12.96, "ωB97M-V_SMD_solvation_energy_kJ_per_mol": -886.7, "B3LYP-D4_zero_point_energy_kJ_per_mol": 276.3, "symmetry_number": 1, "searched": {"relaxations by the learned potential": 528, "constitutions ranked by DFT": 3, "forms that DFT began to relax": 5}, "other_forms": [{"form": "C₂H₆O₇P₂²⁻", "spin": "singlet", "the_ligands'_movable_protons_are_on": {"phosphoryl O": 2, "alcohol O": 1}, "conformation": "closed by a hydrogen bond from an acidic OH to another of its oxygens", "free_energy_above_it_with_no_outer_waters_kJ_per_mol": {"ωB97M-V": -16.5, "PBE0-D3(BJ)": -21.4, "r²SCAN-D4": -20.1, "LC-ωPBE-D3(BJ)": -18.7}}], "forms_compared_with_outer_waters": {"about": "Each is from its own search, and as DFT left it. Their free energies are by ωB97M-V and the learned potential's vibrations, and are unsure by about 10 kJ/mol. ", "forms": [{"form": "C₂H₆O₇P₂²⁻", "spin": "singlet", "the_ligands'_movable_protons_are_on": {"phosphoryl O": 2, "alcohol O": 1}, "free_energy_kJ_per_mol": 0}, {"form": "C₂H₆O₇P₂²⁻", "spin": "singlet", "the_ligands'_movable_protons_are_on": {"phosphoryl O": 2, "alcohol O": 1}, "conformation": "closed by a hydrogen bond from an acidic OH to another of its oxygens", "free_energy_kJ_per_mol": 5}]}, "its_clusters_with_outer_waters": [{"hydrogen_bonds_given_to_the_outer_waters": 3, "hydrogen_bonds_taken_from_them": 12, "ωB97M-V_charge_on_them_e": -0.51, "ωB97M-V_chemical_potential_less_that_with_no_outer_waters_kJ_per_mol": -48.8}, {"hydrogen_bonds_given_to_the_outer_waters": 3, "hydrogen_bonds_taken_from_them": 10, "ωB97M-V_charge_on_them_e": -0.44, "ωB97M-V_chemical_potential_less_that_with_no_outer_waters_kJ_per_mol": -50.6}, {"hydrogen_bonds_given_to_the_outer_waters": 2, "hydrogen_bonds_taken_from_them": 11, "ωB97M-V_charge_on_them_e": -0.51, "ωB97M-V_chemical_potential_less_that_with_no_outer_waters_kJ_per_mol": -40.6}]}, {"species": "[Y(C₂H₆O₇P₂)(H₂O)₇]⁺", "spin": "singlet", "coordination_number": 9, "shape": "capped square antiprismatic", "bonds_to_the_centre": [{"donor": "phosphoryl O of C₂H₆O₇P₂", "B3LYP-D4_lengths_Å": [2.302, 2.36], "ωB97M-V_bond_orders": [0.43, 0.37]}, {"donor": "H₂O", "B3LYP-D4_lengths_Å": [2.445, 2.447, 2.456, 2.47, 2.481, 2.51, 2.565], "ωB97M-V_bond_orders": [0.29, 0.29, 0.29, 0.28, 0.27, 0.25, 0.22]}], "ωB97M-V_charges_e": {"Y": 1.39, "C₂H₆O₇P₂": -1.31, "H₂O, on average": 0.13}, "the_ligands'_movable_protons_are_on": {"phosphoryl O": 2, "alcohol O": 1}, "most_positive_proton": {"on": "O", "ωB97M-V_charge_e": 0.437, "B3LYP-D4_bond_length_Å": 0.973}, "ωB97M-V_levels_eV": {"highest filled": -9.929, "lowest empty": 0.435}, "ωB97M-V_dipole_D": 27.22, "ωB97M-V_SMD_solvation_energy_kJ_per_mol": -481.2, "B3LYP-D4_zero_point_energy_kJ_per_mol": 733.6, "symmetry_number": 0.5, "searched": {"relaxations by the learned potential": 308, "constitutions ranked by DFT": 32, "forms that DFT began to relax": 9}, "other_forms": [{"form": "[Y(C₂H₆O₇P₂)(H₂O)₆]⁺", "spin": "singlet", "shape": "square antiprismatic", "donors": {"phosphoryl O of C₂H₆O₇P₂": 2, "H₂O": 6}, "the_ligands'_movable_protons_are_on": {"phosphoryl O": 2, "alcohol O": 1}, "free_energy_above_it_with_no_outer_waters_kJ_per_mol": {"ωB97M-V": -11.8, "PBE0-D3(BJ)": -17.0, "r²SCAN-D4": -10.5, "LC-ωPBE-D3(BJ)": -18.7}}, {"form": "[Y(C₂H₆O₇P₂)(H₂O)₅]⁺", "spin": "singlet", "shape": "capped trigonal prismatic", "donors": {"phosphoryl O of C₂H₆O₇P₂": 2, "H₂O": 5}, "the_ligands'_movable_protons_are_on": {"phosphoryl O": 2, "alcohol O": 1}, "free_energy_above_it_with_no_outer_waters_kJ_per_mol": {"ωB97M-V": -9.3, "PBE0-D3(BJ)": -19.2, "r²SCAN-D4": -6.9, "LC-ωPBE-D3(BJ)": -21.8}}], "B3LYP-D4_harmonic_wavenumbers_cm⁻¹": "26 50 60 69 86 95 101 111 116 120 123 133 136 145 146 156 160 166 174 175 186 198 201 205 210 214 220 227 231 234 237 248 249 254 261 268 277 284 298 304 314 324 334 339 343 357 390 404 415 433 445 451 452 472 476 492 497 503 518 531 540 545 593 606 637 784 814 831 839 864 925 976 1043 1060 1092 1102 1107 1136 1171 1211 1306 1382 1434 1442 1556 1563 1564 1568 1587 1599 1606 3042 3128 3147 3401 3419 3459 3694 3721 3741 3745 3751 3763 3764 3802 3806 3810 3823 3830 3840 3844", "B3LYP-D4_atoms_Å": "Y 0.000 0.000 0.000; O 2.138 -0.650 -0.759; P 3.028 -1.748 -0.220; O 4.413 -1.760 -1.022; O 3.358 -1.687 1.247; C 2.194 -3.362 -0.544; C 3.164 -4.539 -0.458; O 1.617 -3.266 -1.861; P 0.806 -3.517 0.683; O 0.023 -2.216 0.624; O 0.037 -4.776 0.468; O 1.559 -3.611 2.102; H 3.664 -4.571 0.520; H 2.619 -5.485 -0.599; H 3.929 -4.452 -1.242; O -0.812 1.439 -1.851; O -2.372 -0.428 -0.412; O -1.349 -0.490 2.127; O -0.936 2.047 0.960; O 1.429 0.138 2.011; O 1.598 1.921 -0.236; O -0.183 -1.200 -2.135; H 4.328 -1.655 -1.986; H 1.268 -4.137 -2.117; H 2.253 -2.911 2.163; H -0.808 2.399 -1.715; H -0.377 1.291 -2.705; H -2.923 -0.363 0.384; H -2.761 0.185 -1.056; H -0.861 -0.142 2.890; H -1.143 -1.443 2.117; H -1.529 1.954 1.722; H -0.295 2.731 1.210; H 1.819 1.020 2.110; H 2.196 -0.475 1.903; H 2.373 1.443 -0.581; H 1.399 2.605 -0.893; H 0.420 -1.981 -2.100; H -1.065 -1.554 -2.323", "its_clusters_with_outer_waters": [{"its_form_in_this_cluster": {"form": "[Y(C₂H₆O₇P₂)(H₂O)₆]⁺", "spin": "singlet", "shape": "square antiprismatic", "donors": {"phosphoryl O of C₂H₆O₇P₂": 2, "H₂O": 6}, "the_ligands'_movable_protons_are_on": {"phosphoryl O": 2, "alcohol O": 1}}, "hydrogen_bonds_given_to_the_outer_waters": 11, "hydrogen_bonds_taken_from_them": 9, "ωB97M-V_charge_on_them_e": 0.33, "B3LYP-D4_bonds_to_the_centre_Å": {"phosphoryl O of C₂H₆O₇P₂": [2.29, 2.349], "H₂O": [2.42, 2.432, 2.435, 2.446, 2.457, 2.464]}, "ωB97M-V_chemical_potential_less_that_with_no_outer_waters_kJ_per_mol": -34.9}], "the_first_cluster's_B3LYP-D4_atoms_Å": "Y 0.000 0.000 0.000; O 2.119 -0.855 -0.547; P 2.906 -1.996 0.084; O 4.266 -2.207 -0.673; O 3.172 -1.841 1.564; C 1.889 -3.537 -0.121; C 2.722 -4.806 0.064; O 1.321 -3.498 -1.442; P 0.523 -3.423 1.138; O -0.154 -2.084 0.937; O -0.374 -4.629 1.084; O 1.283 -3.459 2.545; H 3.234 -4.811 1.036; H 2.075 -5.694 0.005; H 3.478 -4.868 -0.732; O -1.298 1.154 -1.686; O -2.369 -0.602 0.251; O -1.182 0.173 3.579; O -1.032 1.750 1.362; O 1.246 0.113 2.123; O 1.362 1.943 -0.533; O -0.167 -1.332 -2.032; H 4.319 -1.940 -1.668; H 0.557 -4.132 -1.535; H 2.061 -2.842 2.509; H -1.739 1.998 -1.440; H -0.834 1.282 -2.537; H -2.638 -1.002 1.125; H -2.981 0.134 0.094; H -0.289 -0.057 3.249; H -1.764 -0.569 3.304; H -1.270 1.289 2.207; H -0.500 2.534 1.646; H 1.724 0.978 2.205; H 1.959 -0.565 2.100; H 1.941 1.784 -1.309; H 0.911 2.810 -0.683; H 0.454 -2.090 -1.889; H -1.059 -1.746 -2.117; O 2.684 -3.516 -3.853; H 2.000 -3.303 -4.505; H 2.212 -3.550 -2.988; O -3.013 -1.697 2.605; H -2.926 -2.689 2.555; H -3.915 -1.525 2.913; O -1.004 -4.884 -1.571; H -0.949 -4.972 -0.592; H -1.607 -4.121 -1.696; O 0.388 0.589 -3.873; H 0.190 -0.247 -3.385; H 0.181 0.415 -4.803; O 2.589 2.474 1.944; H 2.403 2.336 0.991; H 1.908 3.136 2.189; O 4.424 -1.556 -3.143; H 3.955 -0.693 -3.168; H 3.792 -2.211 -3.537; O -2.428 3.294 -0.443; H -2.218 2.784 0.371; H -3.356 3.564 -0.381; O -2.758 -4.368 2.352; H -1.886 -4.506 1.901; H -2.677 -4.826 3.202; O 2.862 0.740 -2.608; H 2.638 0.089 -1.899; H 2.082 0.719 -3.206; O 0.321 4.061 2.025; H 0.280 4.414 1.106; H -0.136 4.705 2.586; O -2.596 -2.522 -1.748; H -2.690 -1.891 -0.997; H -3.360 -2.369 -2.324; O 0.083 4.359 -0.682; H 0.278 5.060 -1.322; H -0.882 4.175 -0.747"}], "run_times": ["a search by a learned potential (OrbMol-v2, with a cheap continuum), with single points by B3LYP-D4 in C-PCM water in PySCF, 2 runs (3 to 31 atoms): 18 to 387 s each on 8 vCPUs (AMD EPYC).", "relaxation of the likeliest forms by B3LYP-D4 in C-PCM water, in PySCF, 3 runs (17 to 28 atoms): 205 to 905 s each on 8 vCPUs (AMD EPYC).", "a search by a learned potential (OrbMol-v2, with a cheap continuum), with single points and forces by B3LYP-D4 in C-PCM water in PySCF (31 atoms): 241 s on 8 vCPUs (Intel Xeon).", "relaxation of the likeliest forms by B3LYP-D4 in C-PCM water, in PySCF (3 atoms): 17 s on 4 vCPUs (AMD EPYC).", "vibrations by B3LYP-D4 in C-PCM water, in PySCF (3 atoms): 5 s on 4 vCPUs (AMD EPYC).", "def2-TZVPD single points in PySCF, in four functionals in SMD water, and in ωB97M-V also in C-PCM and a vacuum, 10 runs (3 to 28 atoms): 11 to 1,297 s each on 4 vCPUs (AMD EPYC, Intel Xeon).", "vibrations by B3LYP-D4 in C-PCM water, in PySCF, 4 runs (17 to 28 atoms): 278 to 705 s each on 16 vCPUs (AMD EPYC).", "a search of outer waters by a learned potential (OrbMol-v2, with a cheap continuum), 12 runs (53 to 75 atoms): 618 to 2,253 s each on 32 vCPUs (AMD EPYC, Intel Xeon).", "relaxation with outer waters by B3LYP-D4 in C-PCM water, in PySCF, 10 runs (53 to 64 atoms): 677 to 1,436 s each on 16 vCPUs (AMD EPYC, Intel Xeon).", "def2-TZVPD single points in PySCF, in three functionals in SMD water, 10 runs (53 to 64 atoms): 619 to 1,363 s each on 32 vCPUs (AMD EPYC, Intel Xeon).", "vibrations with outer waters by B3LYP-D4 in C-PCM water, in PySCF, 17 runs (53 to 75 atoms): 1,854 to 4,919 s each on 32 vCPUs (AMD EPYC, Intel Xeon).", "a search by a learned potential (OrbMol-v2, with a cheap continuum), with single points by B3LYP-D4 in C-PCM water in PySCF (17 atoms): 123 s on 16 vCPUs (AMD EPYC).", "a search by a learned potential (OrbMol-v2, with a cheap continuum), with single points and forces by B3LYP-D4 in C-PCM water in PySCF, 2 runs (17 to 42 atoms): 117 to 1,722 s each on 16 vCPUs (AMD EPYC, Intel Xeon).", "relaxation of the likeliest forms by B3LYP-D4 in C-PCM water, in PySCF (42 atoms): 2,213 s on 16 vCPUs (AMD EPYC).", "def2-TZVPD single points in PySCF, in four functionals in SMD water, and in ωB97M-V also in C-PCM and a vacuum, 2 runs (36 to 39 atoms): 924 to 1,044 s each on 16 vCPUs (AMD EPYC).", "def2-TZVPD single points in PySCF, in four functionals in SMD water, and in ωB97M-V also in C-PCM and a vacuum, 2 runs (33 atoms): 1,108 to 1,211 s each on 8 vCPUs (AMD EPYC).", "vibrations by B3LYP-D4 in C-PCM water, in PySCF, 5 runs (33 to 39 atoms): 1,029 to 1,769 s each on 32 vCPUs (AMD EPYC).", "relaxation with outer waters by B3LYP-D4 in C-PCM water, in PySCF, 2 runs (72 to 75 atoms): 1,556 to 1,773 s each on 32 vCPUs (AMD EPYC).", "def2-TZVPD single points in PySCF, in three functionals in SMD water, 2 runs (72 to 75 atoms): 1,295 to 1,376 s each on 60 vCPUs (Intel Xeon).", "vibrations with outer waters in PySCF, with no result as it ran out of memory, 2 runs: 2,268 to 3,340 s each on 32 vCPUs (AMD EPYC).", "vibrations with outer waters by B3LYP-D4 in C-PCM water, in PySCF, 2 runs (75 atoms): 3,313 to 3,790 s each on 60 vCPUs (Intel Xeon)."]}